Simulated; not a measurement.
{"series": "Knocking O, kicked with any ligands of its own, off a monolayer of MoS₂, along the normal, after a modification (1 in the cell, or 0.7 per nm²)", "what_changes": "the modifier, and with it the site", "about": "These values are gathered from the members' own records, and the series may have further members that aren't given here. A pair of members is compared in the methods that have both. The methods disagree on it if two put it in opposite orders, each by more than any stated margin, and it's otherwise too close to tell if one is within that margin. Signs are counted likewise. A percentage is null where the mean size is within the margin. Agreement between methods doesn't show that they're right.", "quantities": [{"quantity": "the least kick that takes it off, in eV", "methods_and_checks": ["Molecular dynamics in r²SCAN in VASP, on few k-points, with each threshold found to within 3%. Where surfaces are compared, each has one site, chosen for its few bonds to the host, and beside a foreign atom if any is. It needn't be the easiest site. A group's atoms all get the same velocity, and the threshold for a recoil of just one of them could be quite different. A sample was searched again in other functionals. Three thresholds in r²SCAN were checked against electron-beam damage. A threshold's largest part is the energy to free an atom, which was checked by 24 elements' cohesive energies, without zero-point or spin–orbit terms. In r²SCAN those are a mean of 0.36 eV (6%) off, and the differences between elements 0.51 eV (25%), of which 94% have the right sign. The three thresholds meet the marks that were set beforehand, and those differences miss theirs, of 20%. Neither check has a surface of this sort, so it's unchecked."], "members": [{"member": "S replaced by O: O from atom 47, with 3 bonds to Mo", "note": "Its own record lists doubts.", "r²SCAN": 7.27}, {"member": "added O: O from atom 48, with 1 bond to S", "r²SCAN": 4.12}]}, {"quantity": "the frozen removal energy, in eV", "methods_and_checks": ["In VASP, on few k-points. The energy to take the kicked atoms far away with every atom frozen, theirs and the slab's, as single points on the r²SCAN structure. The slab and the free atoms are each neutral, and each the lowest that a few starting spins led to. The other methods start from r²SCAN's electronic states, and only rVV10 has long-range dispersion. Nothing relaxes, so it's more than a desorption energy. It can't be measured."], "members": [{"member": "S replaced by O: O from atom 47, with 3 bonds to Mo", "note": "Its own record lists doubts.", "r²SCAN": 7.03, "r²SCAN+rVV10": 7.15, "PBEsol": 7.63, "RPBE": 6.49, "HSE06": 6.64}, {"member": "added O: O from atom 48, with 1 bond to S", "r²SCAN": 3.35, "r²SCAN+rVV10": 3.43, "PBEsol": 4.05, "RPBE": 3.25, "HSE06": 3.13}], "agreement": {"margin": 0.1, "all methods": {"on_each_member's_sign": {"agree": 2, "disagree": 0}, "on_each_pair's_order": {"agree": 1, "disagree": 0}}, "r²SCAN+rVV10 against r²SCAN": {"on_each_member's_sign": {"agree": 2, "disagree": 0}, "on_each_pair's_order": {"agree": 1, "disagree": 0}, "mean_difference": 0.1, "mean_absolute_difference_as_percent_of_the_mean_size": 1.9, "mean_absolute_difference_in_changes_between_members_as_percent_of_their_mean_size": 1.1}, "PBEsol against r²SCAN": {"on_each_member's_sign": {"agree": 2, "disagree": 0}, "on_each_pair's_order": {"agree": 1, "disagree": 0}, "mean_difference": 0.65, "mean_absolute_difference_as_percent_of_the_mean_size": 12.5, "mean_absolute_difference_in_changes_between_members_as_percent_of_their_mean_size": 2.7}, "RPBE against r²SCAN": {"on_each_member's_sign": {"agree": 2, "disagree": 0}, "on_each_pair's_order": {"agree": 1, "disagree": 0}, "mean_difference": -0.32, "mean_absolute_difference_as_percent_of_the_mean_size": 6.2, "mean_absolute_difference_in_changes_between_members_as_percent_of_their_mean_size": 12.0}, "HSE06 against r²SCAN": {"on_each_member's_sign": {"agree": 2, "disagree": 0}, "on_each_pair's_order": {"agree": 1, "disagree": 0}, "mean_difference": -0.305, "mean_absolute_difference_as_percent_of_the_mean_size": 5.9, "mean_absolute_difference_in_changes_between_members_as_percent_of_their_mean_size": 4.6}}}]}